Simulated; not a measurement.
{"property": "core-level binding energies and their shifts (XPS)", "molecule": "Ta(OEt)5", "molecule_name": "pentaethoxotantalum", "structure_from": "One conformer of a single free molecule, which r²SCAN+rVV10 in our DFT code relaxed from the learned potential OrbMol's. Some such vapours are largely dimers, and some of these compounds may never have been made.", "series": ["Core levels of compounds of Ta, as free molecules, changing the ligands"], "definition": "A binding energy is the energy that takes one electron out of that atom's core shell, with the other electrons relaxed and the nuclei held, as in the main line of an X-ray photoelectron spectrum (XPS). It counts from the vacuum level. A shift is this line less the other, so that a positive one is a higher binding energy. Its initial-state part is the change in the depth of the shell's Kohn–Sham level without a hole, and its final-state part is the rest, which is negative where the hole is better screened. Satellites, multiplets and vibrations are left out.", "method": "Plane-wave PAW DFT in VASP 6.6.1, in r²SCAN, HSE06, RPBE and PBEsol, all on that one structure, with a cutoff of 450 eV, real-space projectors, Gaussian smearing of 0.05 eV and a cube 21 Å wide, with the Coulomb kernel cut off. The PAW files are Ta_pv, C, O and H. Each energy is the difference of two self-consistent total energies, with and without the hole (ΔSCF). The hole is spherical and has no spin, and the rest of the core is frozen. The runs have no spin. The electron leaves the molecule. With a hole the bands' fillings are held, with few or no empty bands, so VASP's warnings of too few bands and of their order are expected. The energy is minimised until a step gains under 3 meV, or for at most 40 steps (twice, if those still gain over 30), in PBEsol from the ground state's orbitals, and then in each other functional from the last one's. That aims at the state which grows out of the ground state, though where the hole pulls an empty level down, electrons can drift into it. Charges are Bader's, from critic2, and count the hole's own. They're only a rough guide to a shift, since a hole makes its atom's basin swell, and the border between two atoms of one element moves easily.", "scale": "The calculation gives only differences, so each functional is made to match one measured line of each element, which no shift depends on: Ta 4f7/2 at 21.6 eV from the Fermi level in tantalum (as given by the X-Ray Data Booklet), with HSE06 made to match r²SCAN on TaCl5 gas instead; C 1s at 290.84 eV in CH4 gas (as given by Wang and Chong, 2025); O 1s at 539.9 eV in H2O gas (as given by Ozaki et al., 2016). ", "known_errors": "Our lab check was on free molecules. r²SCAN missed 90 measured shifts between two gases or two atoms of one by 0.14 eV on average, or 7% of their mean size (HSE06 by 0.16 eV, RPBE by 0.21 eV and PBEsol by 0.17 eV), and by 0.8 at most, and had the right sign in 86 of the 86 of 0.2 eV or more. That met our own marks. It didn't cover all of this molecule's elements. A transition metal's own line in a compound is less sure: r²SCAN missed 6 measured shifts of Ti, Cr, Fe and Co between gases by 0.45 eV on average, or 18% (HSE06 by 0.30 eV). The scale of Ta is set in a metallic crystal, and carries over to other materials less well. On such scales r²SCAN's binding energies of gases were off from measurements by -0.1 to +0.1 eV for Sn, -1.2 to -0.3 eV for Ti, -1.1 to -0.3 eV for Cr, +0.3 to +0.4 eV for Fe and +0.2 to +0.9 eV for Co (at most 0.3%), and no other element was tested. A distance between such a line and another element's has that error too, and shifts between like compounds should be surer. On the molecules by which we chose the PAW files, r²SCAN's shifts differed on average from those of all-electron PySCF, whose whole core relaxes, by 0.19 eV for Ta (6%; 3 molecules; 0.07 eV in the final-state part alone), 0.05 eV for C (1%; 10 molecules; 0.03 eV in the final-state part alone) and 0.03 eV for O (2%; 8 molecules; 0.05 eV in the final-state part alone). A line also depends on its structure: bonds 0.02 Å shorter moved one molecule's Hf 4f by 0.22 eV.", "lines": [{"line": "Ta 4f7/2", "atom": "Ta1", "which_is": "Ta bonded to 5 O", "atoms_like_it_with_itself": 1, "bond_lengths_ang": {"O": [1.9, 1.91, 1.92, 1.92, 1.92]}, "binding_energy_eV": {"r²SCAN": 31.16, "HSE06": 31.23, "RPBE": 30.68, "PBEsol": 30.62}, "shifts": [{"from": "free TaCl5's Ta bonded to 5 Cl", "eV": {"r²SCAN": -2.68, "HSE06": -2.61, "RPBE": -2.62, "PBEsol": -2.63}, "initial-state_part_in_r²SCAN_eV": -2.81, "final-state_part_in_r²SCAN_eV": 0.13}], "in_r²SCAN": {"bader_charge_without_and_with_the_hole_e": [2.86, 2.72]}}, {"line": "C 1s", "atom": "C2", "which_is": "C bonded to 3 H and C", "atoms_like_it_with_itself": 5, "bond_lengths_ang": {"H": [1.09, 1.09, 1.09], "C": [1.51]}, "binding_energy_eV": {"r²SCAN": 290.34, "HSE06": 290.36, "RPBE": 290.28, "PBEsol": 290.33}, "shifts": [{"from": "free CH4's C bonded to 4 H", "eV": {"r²SCAN": -0.5, "HSE06": -0.48, "RPBE": -0.56, "PBEsol": -0.51}, "initial-state_part_in_r²SCAN_eV": 0.22, "final-state_part_in_r²SCAN_eV": -0.72}], "in_r²SCAN": {"bader_charge_without_and_with_the_hole_e": [0.0, -1.11], "range_of_the_like_atoms'_initial-state_shifts_from_this_one_eV": [-0.09, 0.07]}}, {"line": "C 1s", "atom": "C3", "which_is": "C bonded to 2 H, O and C", "atoms_like_it_with_itself": 5, "bond_lengths_ang": {"H": [1.1, 1.1], "O": [1.4], "C": [1.52]}, "binding_energy_eV": {"r²SCAN": 291.67, "HSE06": 291.72, "RPBE": 291.55, "PBEsol": 291.67}, "shifts": [{"from": "free CH4's C bonded to 4 H", "eV": {"r²SCAN": 0.83, "HSE06": 0.88, "RPBE": 0.71, "PBEsol": 0.83}, "initial-state_part_in_r²SCAN_eV": 1.79, "final-state_part_in_r²SCAN_eV": -0.96}], "in_r²SCAN": {"bader_charge_without_and_with_the_hole_e": [0.54, -0.51], "range_of_the_like_atoms'_initial-state_shifts_from_this_one_eV": [-0.02, 0.04]}}, {"line": "O 1s", "atom": "O4", "which_is": "O bonded to C and Ta", "atoms_like_it_with_itself": 5, "bond_lengths_ang": {"C": [1.42], "Ta": [1.92]}, "binding_energy_eV": {"r²SCAN": 536.68, "HSE06": 536.69, "RPBE": 536.55, "PBEsol": 536.79}, "shifts": [{"from": "free H2O's O bonded to 2 H", "eV": {"r²SCAN": -3.22, "HSE06": -3.21, "RPBE": -3.35, "PBEsol": -3.11}, "initial-state_part_in_r²SCAN_eV": -0.53, "final-state_part_in_r²SCAN_eV": -2.69}], "in_r²SCAN": {"bader_charge_without_and_with_the_hole_e": [-1.17, -0.69], "range_of_the_like_atoms'_initial-state_shifts_from_this_one_eV": [-0.12, 0.12]}}], "agreement_of_the_functionals": {"shifts_whose_sign_they_agree_on": 4, "shifts_whose_sign_they_disagree_on": 0, "their_mean_span": "0.14 eV, or 8% of the shifts' mean size"}, "structure": {"about": "In Å. The atoms with lines are numbered.", "atoms": ["Ta1 0.00 0.00 0.00", "C2 1.81 -1.87 -2.70", "C3 0.01 -2.74 1.58", "O4 0.19 0.38 1.87", "C -3.41 -1.57 0.45", "C -2.52 -1.54 -0.77", "O -1.71 -0.38 -0.78", "H -4.05 -2.45 0.45", "H -2.80 -1.59 1.36", "H -4.04 -0.68 0.49", "H -1.89 -2.43 -0.81", "H -3.13 -1.52 -1.69", "C 1.24 -3.61 1.73", "O 0.15 -1.85 0.51", "H 2.11 -2.99 1.93", "H 1.42 -4.18 0.82", "H 1.12 -4.30 2.56", "H -0.17 -2.15 2.50", "H -0.88 -3.36 1.41", "C -1.57 1.62 2.97", "C -0.09 1.55 2.61", "H -2.17 1.66 2.06", "H -1.86 0.75 3.54", "H -1.78 2.52 3.56", "H 0.52 1.52 3.52", "H 0.21 2.43 2.04", "C 2.40 -1.15 -1.51", "O 1.56 -0.09 -1.08", "H 0.85 -2.32 -2.43", "H 1.64 -1.17 -3.52", "H 2.48 -2.66 -3.04", "H 2.55 -1.85 -0.68", "H 3.37 -0.71 -1.76", "C -0.98 3.65 -1.80", "C -1.35 2.80 -0.60", "O -0.36 1.84 -0.36", "H -1.75 4.40 -1.99", "H -0.03 4.16 -1.64", "H -0.88 3.02 -2.69", "H -2.30 2.29 -0.77", "H -1.46 3.44 0.29"]}, "run_times": ["the ground state of a molecule in VASP, in PBEsol and then RPBE and then r²SCAN and then HSE06 (41 atoms): 563 s on 16 vCPUs (Intel Xeon).", "a core hole of a molecule in VASP, in PBEsol and then RPBE and then r²SCAN and then HSE06, 4 runs (41 atoms): 511 to 904 s each on 16 vCPUs (AMD EPYC)."]}